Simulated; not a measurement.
{"material": "amorphous SiO₂/largely crystalline HfO₂ with an oxide layer of 75% Ge and 25% Sr", "family": "dipole layers between amorphous silica and largely crystalline hafnia", "design": {"dopant": "Ge", "codopant": "Sr", "share": 25}, "added_cations_1e14_per_cm2": {"Ge": 5.44, "Sr": 1.81}, "method": "Learned potentials made this structure. NEP89 quenched the two films, and PET-MAD relaxed them, and then, with every mass set to 25 u, melted the middle of the stack at 5000 K, held it at 3200 K for 4.5 ps, cooled it to 1400 K in 9 ps and then to 100 K, and relaxed it. r²SCAN at 500 eV (PAW, Γ point, dipole correction) then relaxed it for up to 12 steps, towards 0.12 eV/Å. Atoms tagged 0 stayed where the potentials put them, and those tagged 2 moved as one body. The undoped stacks' and crystalline oxides' values were calculated beforehand in the DFT code, with the same PAW files. A threshold shift is the vacuum step of a blank, which is the same stack with a layer of HfO₂, less this stack's.", "check_against_measurements": "This method missed its check: for six elements, differences between mean shifts were 0.32 V off, where 0.25 was allowed and predicting no change gives 0.44. That supports a large change's direction, and not its size. The other quantities are unchecked. No measured shift was compared for Ge. Measured with Sr alone, in other stacks: the most negative of five caps of unknown dose (Kirsch et al., Applied Physics Letters, 2008), whose shifts were 0.25 to 0.6 V in size (Sivasubramani et al., VLSI Symposium 2007).", "limits": "There is no silicon channel, gate metal or fixed charge, and the layer was put at the interface by hand. The potentials have no explicit long-range electrostatics. PET-MAD's energies favour large dipoles more than r²SCAN's do, so it probably exaggerates differences between layers. The slab's free faces can set its gap. The melt's height is fixed by an assumed volume for each oxide, which the added thickness mostly repeats.", "note": "This is one small glass. Its step scatters from glass to glass by 0.6 to 1.2 V, depending on the layer, so only the mean of many is a prediction. A state's shares are as the DFT code divides it among the atoms, and another division would give other shares.", "zero_of_the_shifts": "The blank only adds HfO₂ to HfO₂, which should shift nothing, yet its vacuum step lies 0.26 ± 0.05 V from that of the stack with no layer, for an unknown cause. So the zero of these shifts is unsure by about that much, and those from the blank were mostly more negative than the measured ones.", "threshold_shift_of_all_cells_V": {"mean": -0.5, "standard_error": 0.07, "cells": 128, "mean_from_the_stack_with_no_layer": -0.235}, "r2SCAN": {"vacuum_step_hafnia_less_silica_eV": -2.138, "slab_gap_eV": 3.162, "highest_filled_state_shares": {"O": 0.94, "Si": 0.04, "Hf": 0.0, "Sr": 0.01, "Ge": 0.0}, "lowest_empty_state_shares": {"O": 0.43, "Si": 0.0, "Hf": 0.54, "Sr": 0.0, "Ge": 0.03}, "threshold_shift_V": 0.594, "largest_force_left_eV_per_angstrom": 0.066, "dopants": {"Ge": {"effective_coordination_number": 4.09, "oxygen_bond_angstrom": 1.769, "share_of_its_oxygens_on_Si": 0.43, "share_of_its_oxygens_on_Hf": 0.43}, "Sr": {"effective_coordination_number": 5.0, "oxygen_bond_angstrom": 2.536, "share_of_its_oxygens_on_Si": 0.55, "share_of_its_oxygens_on_Hf": 0.82}}, "Si_O_Si_bridges": 39, "oxygens_on_one_Si": 18, "O_O_bonds": 0}, "structure_from_the_learned_potentials": {"cell_angstrom": [10.5, 10.5, 29.0], "elements": "O Si Si Si O O O Si O O O O O O O Si O O Si Si O O Si O O Si O O Si O Si O Si O Si O O O Si O O O O O Si Si O O O Si O O O O Si O O Si O O O O O Si O Si O Si Si Si O O O O O Hf O Hf O O Hf Hf Hf Hf Hf O O O Hf O O O O Hf O Hf O O O O O O O O O O O O O Hf O Hf Hf O Hf Hf O O O O Hf Hf O O O Hf O O Hf O Hf Hf Hf O O O Hf O O O O Hf O O O O O Sr O O O O O Ge Ge O Ge Ge O O Ge O Sr O O Ge", "tags": "1110101001101010110001001000111010000111111011110110101010000101001110101111211111112121212222212212122212221221222111112111222111222211221221211111111111111111111111", "positions_angstrom": [[0.359, 6.328, 10.746], [5.926, 9.808, 10.039], [0.599, 9.608, 10.763], [6.634, 8.382, 7.376], [6.573, 2.674, 18.013], [3.826, 2.789, 8.69], [6.769, 9.906, 11.451], [9.465, 2.589, 8.143], [0.504, 2.255, 7.679], [7.821, 9.567, 14.073], [9.83, 8.708, 10.236], [0.215, 10.23, 7.637], [4.536, 9.069, 10.379], [9.564, 5.928, 5.956], [5.434, 0.781, 9.55], [0.152, 10.073, 6.001], [0.225, 1.919, 12.123], [5.161, 5.471, 13.101], [8.408, 1.641, 5.707], [4.251, 2.934, 7.151], [5.741, 6.997, 7.377], [3.084, 9.694, 12.697], [5.97, 5.375, 7.298], [7.142, 5.053, 6.235], [5.66, 6.372, 10.575], [5.689, 0.572, 5.969], [8.088, 7.968, 6.832], [10.138, 7.206, 8.266], [1.474, 3.738, 14.157], [1.035, 4.962, 13.155], [6.95, 5.525, 10.095], [8.391, 1.663, 7.341], [4.43, 1.972, 9.987], [6.766, 9.087, 8.818], [2.854, 0.858, 6.014], [1.548, 0.157, 5.342], [4.211, 0.313, 5.299], [0.926, 0.514, 9.841], [9.756, 7.152, 9.827], [9.982, 6.202, 18.822], [5.278, 2.769, 11.117], [5.425, 9.544, 13.888], [1.63, 3.928, 10.837], [4.683, 4.481, 6.851], [6.724, 9.199, 12.931], [3.302, 8.769, 11.392], [3.774, 7.347, 12.075], [7.175, 4.421, 11.243], [3.076, 2.492, 6.089], [6.016, 4.73, 14.265], [9.595, 4.314, 11.581], [6.43, 4.784, 8.734], [8.273, 6.456, 9.944], [9.149, 4.119, 7.747], [5.263, 6.719, 12.103], [2.651, 0.53, 7.624], [1.962, 8.717, 10.511], [9.586, 7.378, 6.733], [9.504, 0.503, 5.308], [8.792, 3.213, 5.308], [6.974, 1.133, 5.118], [3.11, 1.484, 10.821], [6.045, 9.573, 6.463], [6.594, 3.107, 11.977], [5.433, 1.809, 7.005], [8.686, 4.574, 6.253], [6.291, 3.285, 13.558], [7.649, 2.05, 16.967], [0.573, 4.962, 11.575], [1.196, 0.878, 8.258], [7.43, 5.498, 14.565], [10.424, 8.464, 5.836], [4.307, 6.73, 17.708], [3.194, 1.486, 18.885], [8.895, 1.248, 17.545], [3.461, 5.621, 16.209], [10.176, 1.42, 22.067], [3.314, 10.264, 19.868], [4.548, 7.83, 20.058], [0.176, 8.644, 17.811], [6.111, 7.103, 18.342], [3.122, 3.387, 19.574], [10.17, 8.878, 19.801], [6.328, 9.628, 15.787], [6.676, 5.198, 23.455], [7.44, 5.778, 17.534], [4.928, 9.15, 23.82], [6.75, 1.073, 16.045], [4.928, 7.782, 22.35], [0.988, 0.789, 17.281], [3.172, 3.948, 21.87], [6.676, 6.666, 22.061], [10.18, 3.948, 21.873], [10.176, 5.197, 23.458], [3.174, 1.419, 22.064], [6.69, 3.823, 19.683], [4.923, 3.901, 23.82], [1.429, 9.147, 23.821], [8.941, 0.133, 19.785], [10.175, 6.667, 22.065], [3.526, 7.146, 14.96], [1.428, 3.9, 23.832], [1.425, 1.09, 23.882], [8.426, 1.094, 23.881], [8.651, 3.274, 20.066], [8.422, 6.345, 23.879], [6.683, 3.946, 21.872], [4.927, 1.092, 23.874], [1.932, 5.203, 19.781], [4.927, 2.532, 22.349], [6.684, 9.196, 21.866], [10.422, 1.398, 18.894], [1.425, 7.782, 22.347], [1.425, 6.344, 23.879], [8.427, 7.784, 22.347], [3.452, 9.029, 14.538], [6.09, 5.62, 19.661], [4.975, 2.958, 20.292], [6.662, 9.128, 18.121], [1.395, 7.858, 20.27], [10.176, 10.444, 23.453], [2.863, 6.977, 19.173], [2.852, 9.086, 18.259], [1.146, 2.729, 20.172], [3.178, 6.668, 22.065], [6.678, 10.447, 23.451], [10.178, 9.196, 21.866], [1.045, 10.454, 19.822], [10.467, 4.507, 19.78], [8.289, 8.135, 20.216], [1.425, 2.535, 22.356], [8.428, 2.536, 22.354], [3.175, 10.443, 23.451], [8.431, 3.902, 23.831], [0.04, 3.402, 17.981], [3.578, 4.13, 17.862], [3.175, 5.196, 23.456], [6.68, 1.418, 22.062], [2.4, 2.663, 13.327], [4.928, 6.344, 23.882], [8.43, 9.15, 23.823], [7.051, 9.879, 19.896], [3.175, 9.195, 21.865], [2.315, 4.224, 15.405], [1.66, 9.429, 15.461], [0.32, 9.878, 12.281], [9.212, 2.263, 9.671], [4.389, 2.153, 16.612], [9.18, 7.577, 16.18], [8.301, 3.253, 16.077], [1.769, 6.612, 17.297], [6.426, 7.617, 16.084], [0.214, 2.9, 14.879], [10.47, 6.764, 17.186], [7.806, 6.474, 15.965], [4.403, 10.045, 16.058], [9.974, 3.674, 16.303], [1.537, 9.643, 17.185], [5.224, 0.118, 20.071], [5.105, 4.537, 15.574], [1.894, 2.375, 11.661], [7.846, 2.04, 12.008], [10.11, 0.167, 14.23], [10.115, 5.366, 16.058], [6.508, 7.619, 12.638], [9.334, 2.628, 11.336]]}, "structure_after_r2SCAN": {"cell_angstrom": [10.5, 10.5, 29.0], "elements": "O Si Si Si O O O Si O O O O O O O Si O O Si Si O O Si O O Si O O Si O Si O Si O Si O O O Si O O O O O Si Si O O O Si O O O O Si O O Si O O O O O Si O Si O Si Si Si O O O O O Hf O Hf O O Hf Hf Hf Hf Hf O O O Hf O O O O Hf O Hf O O O O O O O O O O O O O Hf O Hf Hf O Hf Hf O O O O Hf Hf O O O Hf O O Hf O Hf Hf Hf O O O Hf O O O O Hf O O O O O Sr O O O O O Ge Ge O Ge Ge O O Ge O Sr O O Ge", "tags": "1110101001101010110001001000111010000111111011110110101010000101001110101111211111112121212222212212122212221221222111112111222111222211221221211111111111111111111111", "positions_angstrom": [[0.338, 6.431, 10.701], [5.901, 9.876, 9.955], [0.554, 9.671, 10.699], [6.634, 8.382, 7.376], [6.674, 3.266, 17.849], [3.826, 2.789, 8.69], [6.786, 10.071, 11.316], [9.465, 2.589, 8.143], [0.504, 2.255, 7.679], [7.739, 9.815, 13.941], [9.754, 8.798, 10.194], [0.215, 10.23, 7.637], [4.527, 9.096, 10.258], [9.564, 5.928, 5.956], [5.4, 0.85, 9.512], [0.152, 10.073, 6.001], [0.209, 1.965, 12.11], [5.127, 5.659, 12.979], [8.408, 1.641, 5.707], [4.251, 2.934, 7.151], [5.741, 6.997, 7.377], [3.116, 9.724, 12.466], [5.97, 5.375, 7.298], [7.142, 5.053, 6.235], [5.727, 6.522, 10.521], [5.689, 0.572, 5.969], [8.088, 7.968, 6.832], [10.138, 7.206, 8.266], [1.626, 4.044, 14.065], [1.213, 5.226, 13.02], [6.95, 5.591, 10.061], [8.391, 1.663, 7.341], [4.434, 2.036, 10.02], [6.766, 9.087, 8.818], [2.854, 0.858, 6.014], [1.548, 0.157, 5.342], [4.211, 0.313, 5.299], [0.885, 0.6, 9.837], [9.726, 7.234, 9.804], [10.044, 6.861, 18.574], [5.288, 2.807, 11.183], [5.391, 10.225, 13.722], [1.552, 3.976, 10.75], [4.683, 4.481, 6.851], [6.585, 9.528, 12.831], [3.228, 8.77, 11.177], [3.568, 7.28, 11.737], [7.189, 4.5, 11.213], [3.076, 2.492, 6.089], [6.101, 5.13, 14.158], [9.632, 4.407, 11.699], [6.43, 4.784, 8.734], [8.27, 6.508, 9.907], [9.149, 4.119, 7.747], [5.116, 6.897, 11.967], [2.651, 0.53, 7.624], [1.892, 8.8, 10.3], [9.586, 7.378, 6.733], [9.504, 0.503, 5.308], [8.792, 3.213, 5.308], [6.974, 1.133, 5.118], [3.097, 1.568, 10.836], [6.045, 9.573, 6.463], [6.598, 3.242, 12.024], [5.433, 1.809, 7.005], [8.686, 4.574, 6.253], [6.36, 3.61, 13.594], [7.723, 2.683, 16.752], [0.594, 5.081, 11.518], [1.196, 0.878, 8.258], [7.458, 6.045, 14.326], [10.424, 8.464, 5.836], [4.376, 7.287, 17.522], [3.264, 2.137, 18.712], [9.026, 1.923, 17.278], [3.544, 6.136, 16.025], [10.25, 2.19, 21.858], [3.419, 10.883, 19.642], [4.571, 8.598, 19.82], [0.207, 9.294, 17.573], [6.189, 7.747, 18.086], [3.187, 4.037, 19.386], [10.252, 9.565, 19.576], [6.345, 10.239, 15.632], [6.75, 5.969, 23.247], [7.528, 6.396, 17.307], [5.002, 9.921, 23.611], [6.838, 1.664, 15.854], [5.002, 8.553, 22.141], [1.116, 1.434, 17.065], [3.246, 4.719, 21.661], [6.75, 7.437, 21.852], [10.254, 4.718, 21.664], [10.25, 5.968, 23.25], [3.248, 2.189, 21.856], [6.766, 4.529, 19.452], [4.997, 4.672, 23.612], [1.503, 9.918, 23.613], [9.02, 0.836, 19.537], [10.249, 7.437, 21.856], [3.65, 7.656, 14.757], [1.502, 4.671, 23.624], [1.499, 1.86, 23.673], [8.5, 1.864, 23.672], [8.703, 3.993, 19.888], [8.497, 7.116, 23.67], [6.757, 4.716, 21.664], [5.001, 1.862, 23.665], [2.002, 5.885, 19.552], [5.001, 3.303, 22.14], [6.758, 9.966, 21.658], [10.531, 2.07, 18.655], [1.5, 8.552, 22.138], [1.499, 7.114, 23.671], [8.501, 8.555, 22.139], [3.487, 9.524, 14.376], [6.201, 6.343, 19.463], [5.053, 3.688, 20.085], [6.73, 9.786, 17.879], [1.466, 8.556, 20.066], [10.25, 11.215, 23.244], [2.912, 7.656, 18.924], [2.893, 9.714, 18.036], [1.204, 3.421, 19.969], [3.252, 7.438, 21.856], [6.753, 11.218, 23.243], [10.252, 9.967, 21.657], [1.122, 11.121, 19.595], [10.535, 5.198, 19.561], [8.354, 8.852, 20.005], [1.5, 3.305, 22.147], [8.502, 3.307, 22.145], [3.249, 11.214, 23.243], [8.505, 4.672, 23.622], [0.102, 4.069, 17.794], [3.64, 4.742, 17.68], [3.249, 5.967, 23.248], [6.754, 2.189, 21.853], [2.414, 2.843, 13.266], [5.002, 7.114, 23.674], [8.504, 9.921, 23.614], [7.138, 10.574, 19.644], [3.25, 9.966, 21.656], [2.578, 4.575, 15.218], [1.693, 9.956, 15.256], [0.362, 9.884, 12.237], [9.176, 2.351, 9.693], [4.394, 2.72, 16.42], [9.238, 8.144, 15.885], [8.331, 3.932, 15.89], [1.844, 7.256, 17.051], [6.445, 8.197, 15.895], [0.316, 3.37, 14.82], [10.538, 7.37, 16.922], [7.823, 7.066, 15.707], [4.429, 10.61, 15.916], [10.025, 4.277, 16.106], [1.59, 10.275, 16.962], [5.319, 0.818, 19.834], [5.257, 5.096, 15.526], [1.857, 2.468, 11.63], [7.853, 2.178, 12.095], [10.026, 0.28, 14.084], [10.308, 5.945, 15.813], [6.093, 7.996, 12.655], [9.326, 2.744, 11.352]]}, "run_times": ["melt and quench of 2 cells with the learned potential PET-MAD, 64 runs (166 atoms): 2,012 to 7,295 s each on 4 vCPUs (AMD EPYC, Intel Xeon).", "r²SCAN relaxation, 128 runs (166 atoms): 103 to 1,021 s each on 16 vCPUs (AMD EPYC, Intel Xeon).", "HSE06 single point, 4 runs (166 atoms): 735 to 802 s each on 16 vCPUs (AMD EPYC, Intel Xeon)."]}